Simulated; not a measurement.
{"series": "Core levels after adsorption of HCHO on hydroxylated amorphous oxides", "what_changes": "the oxide", "about": "These values are gathered from the members' own records, and the series may have further members that aren't given here. A pair of members is compared in the methods that have both. The methods disagree on it if two put it in opposite orders, each by more than any stated margin, and it's otherwise too close to tell if one is within that margin. Signs are counted likewise. A percentage is null where the mean size is within the margin. Agreement between methods doesn't show that they're right.", "quantities": [{"quantity": "O 1s binding energy from the clean face's vacuum level, in eV", "methods_and_checks": ["Plane-wave PAW DFT in VASP 6.6.1, as the difference of total energies with and without a core hole, corrected on a surface for the hole's periodic images. Each functional takes the same structure, which r²SCAN+rVV10 in our DFT code relaxed, mostly from a learned potential's proposal. Each element's binding energies are tied to one measured line, so the functionals' agreement on their size shows little, and it's their changes between members that test them. The runs have a frozen core, and on our test molecules r²SCAN's 2p shifts of Al, Si, P and S were on average 6 to 7% larger than all-electron PySCF's, by up to 0.6 eV, and some metals' were off by as large a share or more. A small shift whose initial- and final-state parts nearly cancel can be off by a larger one. A member with unlike atoms of an element gives the sort that its note names. Unless the quantity names an element, that atom can be of another element from one member to the next, as the one that binds comes first. Outside metals each face has its own zero, its vacuum level, so a change of binding energy between faces includes that of their potentials, and spectra wouldn't show it as it stands. Members can differ in their site and coverage, and their own records have the known errors."], "members": [{"member": "amorphous Al₂O₃ with 7.2 OH per nm²", "note": "1s of O in HCHO, bonded to C, and to Al of the surface; its own record has a doubt. Its energy was slow to settle, probably as electrons drifted into a level that the hole pulls down, so every functional's value may include some or all of that transfer. Its values, but for PBEsol's, are from a second start, which stops sooner, with less transfer of electrons, and where a transfer is real the first may be the better.", "PBEsol": 539.21}, {"member": "amorphous SiO₂ with 4.1 OH per nm²", "note": "1s of O in HCHO (which has no bond to the surface), bonded to C; its own record has a doubt; its sort is unchecked against measurements. Its energy was slow to settle, probably as electrons drifted into a level that the hole pulls down, so every functional's value may include some or all of that transfer.", "HSE06": 539.69, "PBEsol": 539.67}, {"member": "amorphous HfO₂ with 6.7 OH per nm²", "note": "1s of O in HCHO, bonded to C, and to Hf of the surface; its sort is unchecked against measurements", "r²SCAN": 536.08, "HSE06": 536.09, "PBEsol": 536.17}]}, {"quantity": "shift from free HCHO's O bonded to C, in eV", "methods_and_checks": ["Plane-wave PAW DFT in VASP 6.6.1, as the difference of total energies with and without a core hole, corrected on a surface for the hole's periodic images. Each functional takes the same structure, which r²SCAN+rVV10 in our DFT code relaxed, mostly from a learned potential's proposal. Each element's binding energies are tied to one measured line, so the functionals' agreement on their size shows little, and it's their changes between members that test them. The runs have a frozen core, and on our test molecules r²SCAN's 2p shifts of Al, Si, P and S were on average 6 to 7% larger than all-electron PySCF's, by up to 0.6 eV, and some metals' were off by as large a share or more. A small shift whose initial- and final-state parts nearly cancel can be off by a larger one. A member with unlike atoms of an element gives the sort that its note names. Unless the quantity names an element, that atom can be of another element from one member to the next, as the one that binds comes first. Outside metals each face has its own zero, its vacuum level, so a change of binding energy between faces includes that of their potentials, and spectra wouldn't show it as it stands. Members can differ in their site and coverage, and their own records have the known errors."], "members": [{"member": "amorphous Al₂O₃ with 7.2 OH per nm²", "note": "1s of O in HCHO, bonded to C, and to Al of the surface; counted from free HCHO's O bonded to C; its own record has a doubt. Its energy was slow to settle, probably as electrons drifted into a level that the hole pulls down, so every functional's value may include some or all of that transfer. Its values, but for PBEsol's, are from a second start, which stops sooner, with less transfer of electrons, and where a transfer is real the first may be the better.", "PBEsol": -0.4}, {"member": "amorphous SiO₂ with 4.1 OH per nm²", "note": "1s of O in HCHO (which has no bond to the surface), bonded to C; counted from free HCHO's O bonded to C; its own record has a doubt; its sort is unchecked against measurements. Its energy was slow to settle, probably as electrons drifted into a level that the hole pulls down, so every functional's value may include some or all of that transfer.", "HSE06": 0.26}, {"member": "amorphous HfO₂ with 6.7 OH per nm²", "note": "1s of O in HCHO, bonded to C, and to Hf of the surface; counted from free HCHO's O bonded to C; its sort is unchecked against measurements", "r²SCAN": -3.37, "HSE06": -3.34, "PBEsol": -3.44}]}, {"quantity": "shift from the substrate's own line, of a surface atom that the species has changed, in eV", "methods_and_checks": ["Plane-wave PAW DFT in VASP 6.6.1, as the difference of total energies with and without a core hole, corrected on a surface for the hole's periodic images. Each functional takes the same structure, which r²SCAN+rVV10 in our DFT code relaxed, mostly from a learned potential's proposal. Each element's binding energies are tied to one measured line, so the functionals' agreement on their size shows little, and it's their changes between members that test them. The runs have a frozen core, and on our test molecules r²SCAN's 2p shifts of Al, Si, P and S were on average 6 to 7% larger than all-electron PySCF's, by up to 0.6 eV, and some metals' were off by as large a share or more. A small shift whose initial- and final-state parts nearly cancel can be off by a larger one. A member with unlike atoms of an element gives the sort that its note names. Unless the quantity names an element, that atom can be of another element from one member to the next, as the one that binds comes first. Outside metals each face has its own zero, its vacuum level, so a change of binding energy between faces includes that of their potentials, and spectra wouldn't show it as it stands. Members can differ in their site and coverage, and their own records have the known errors."], "members": [{"member": "amorphous Al₂O₃ with 7.2 OH per nm²", "note": "2p3/2 of surface Al bonded to 5 O, and to O of the species", "r²SCAN": 0.74, "HSE06": 0.75, "PBEsol": 0.7}, {"member": "amorphous HfO₂ with 6.7 OH per nm²", "note": "4f7/2 of surface Hf bonded to 6 O, and to O of the species; its sort is unchecked against measurements", "r²SCAN": 0.89, "HSE06": 0.95, "PBEsol": 0.82}], "agreement": {"margin": 0.1, "all methods": {"on_each_member's_sign": {"agree": 2, "disagree": 0}, "on_each_pair's_order": {"agree": 1, "disagree": 0}}, "HSE06 against r²SCAN": {"on_each_member's_sign": {"agree": 2, "disagree": 0}, "on_each_pair's_order": {"agree": 1, "disagree": 0}, "mean_difference": 0.035, "mean_absolute_difference_as_percent_of_the_mean_size": 4.3, "mean_absolute_difference_in_changes_between_members_as_percent_of_their_mean_size": 33.3}, "PBEsol against r²SCAN": {"on_each_member's_sign": {"agree": 2, "disagree": 0}, "on_each_pair's_order": {"agree": 1, "disagree": 0}, "mean_difference": -0.055, "mean_absolute_difference_as_percent_of_the_mean_size": 6.7, "mean_absolute_difference_in_changes_between_members_as_percent_of_their_mean_size": 20.0}}}]}